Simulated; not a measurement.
{"formula": "Pd4In3Al", "space_group": "R3", "property": "Bader charges", "method": {"name": "r²SCAN, with Bader's analysis of the density", "program": "our DFT code", "known_error": "In our tests on over 100 crystals, our DFT code's and VASP's mean charges of an element differed by 0.01 e in the median, and by about 0.3 e at most, in perchlorates, where our DFT code's match a calculation with all the electrons."}, "notes": ["Sites are numbered by element in the order of the structure's list, and are given only where an element's atoms differ by 0.05 e or more.", "A Bader charge is not an oxidation state: in a salt it's usually smaller, and in an alloy it also counts how the atoms share the space.", "Our own script averages the atoms' charges, and gives any maximum of the density on a bond between two like atoms of a non-metal or metalloid to those atoms.", "Electrons between the atoms, as in an electride, count as an atom's unless the density has a maximum there."], "caution": "The crystal's structure or ground state is in some doubt; see the notes after the results.", "structure": {"cell": {"a": 7.361, "c": 8.721}, "sites": [["Pd", "3a", 0, 0, 0], ["Pd", "9b", 0.0339, 0.7732, 0.4942], ["In", "9b", 0.108, 0.3968, 0.9165], ["Al", "3a", 0, 0, 0.7083]], "relaxed_in": "r²SCAN", "starting_structure": "a calculated one from the Open Quantum Materials Database"}, "values": {"mean_charges_e": {"Pd": -0.83, "In": 0.58, "Al": 1.56}, "charges_of_unlike_sites_e": {"Pd1": -0.87, "Pd2": -0.81}, "mean_basin_volumes_Å3": {"Pd": 19.6, "In": 16.5, "Al": 8.8}}, "ground_state": {"method": "r²SCAN", "program": "our DFT code", "energy_above_hull_meV_per_atom": 38, "magnetic_order": "none"}, "notes_on_the_results": {"notes": ["The remaining notes are on the crystal's structure and ground state.", "Another structure of this formula, one from Alexandria in space group P4/mmm, lies 15 meV per atom below the crystal."]}, "run_times": {"this_property": ["Our DFT code, r²SCAN single point with Bader charges (8 atoms, 686 k-points): 72 s on 4 vCPUs (Intel Xeon)."]}}